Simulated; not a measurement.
{"formula": "ZnSbF5", "space_group": "Cc", "property": "band gap under pressure", "method": {"name": "r²SCAN, from cells of slightly less and more volume with the shape and atoms relaxed, at 0 K", "program": "dft", "known_error": "In our tests of r²SCAN on nine mostly stiff crystals without moments, the gap's dE/d ln V was on average 1.0 eV from the measured one and its dE/dP 7 meV per GPa, though a soft crystal's error per GPa can be many times that."}, "notes": ["The slopes leave out spin–orbit coupling, which can change them.", "The remaining notes are on the crystal's structure and ground state.", "The gap of a halide in r²SCAN is typically 25 to 35% too narrow, by our tests."], "caution": "Some of these results are doubtful; see the notes after them.", "values": {"gap_slope_with_pressure_meV_per_GPa": 62.9, "gap_slope_with_log_volume_eV": -1.03, "least_direct_gap_slope_with_log_volume_eV": -0.36, "hydrostatic_bulk_modulus_GPa": 16.4}, "structure": {"cell": {"a": 8.797, "b": 5.647, "c": 9.229, "beta": 114.61}, "sites": [["Zn", "4a", 0, 0.238, 0], ["Sb", "4a", 0.2246, 0.2395, 0.7405], ["F", "4a", 0.1389, 0.4099, 0.1988], ["F", "4a", 0.2017, 0.2023, 0.9589], ["F", "4a", 0.3355, 0.3173, 0.5858], ["F", "4a", 0.4047, 0.0273, 0.3334], ["F", "4a", 0.4235, 0.42, 0.8849]], "relaxed_in": "r²SCAN", "starting_structure": "a calculated one from the Alexandria database"}, "ground_state": {"method": "r²SCAN", "program": "dft", "energy_above_hull_meV_per_atom": 74, "band_gap_eV": 4.44, "band_gap_with_spin_orbit_eV": 4.42, "magnetic_order": "none"}, "notes_on_the_results": {"notes": ["With 2% less and more volume (steps of 0.02 in ln V), and the shape and atoms relaxed, the pressure changes by +0.35 and −0.30 GPa, which is a bulk modulus of 16.4 GPa. Each 1% of volume changes a by 0.54%, b by 0.11% and c by 0.22%, and the angles too.", "The r²SCAN gap changes by +22 meV when squeezed and by −19 meV when stretched, so dE/d ln V is −1.03 eV and dE/dP is 62.9 meV per GPa.", "The least direct gap changes by +8 meV when squeezed and by −6 meV when stretched, so its dE/d ln V is −0.36 eV and its dE/dP is 21.9 meV per GPa.", "A slope of under 1 eV in the volume is within the method's error, so even its sign is unsure.", "The remaining notes are on the crystal's structure and ground state.", "Another structure of this formula, one from the Materials Project in space group P2_1/c, lies 39 meV per atom below the crystal."]}, "run_times": {"this_property": ["r²SCAN relaxation in a fixed cell, 9 runs (14 atoms, 192 k-points): from 19 s to 53 s (both of those: 3 steps) on 16 vCPUs (Intel Xeon), summing to 4.7 min.", "r²SCAN single point with band energies, 3 runs (14 atoms, 48 k-points, bands at 50 k-points): 18 to 19 s each on 4 vCPUs (Intel Xeon), summing to 55 s.", "Together these used 79 vCPU-minutes."]}}